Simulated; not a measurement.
{"formula": "Rb2KAu3As2", "space_group": "R-3m", "property": "spin–orbit splittings at the band edges", "method": {"name": "r²SCAN with spin–orbit coupling", "program": "dft", "known_error": "In our tests on 11 semiconductors with no atom heavier than tellurium, r²SCAN's split-off energies were typically 5% under the measured ones (in Carrier and Wei, arXiv:cond-mat/0403409), while its gaps are usually too narrow, and its spin splittings have had only one test against measurement (Sakano et al., arXiv:1205.3005)."}, "notes": ["The bands, and so the gap, were made self-consistent with spin–orbit coupling, with no atom moved.", "The crystal has an inversion, which with time reversal keeps every level twofold, so no band's spins are split.", "Coordinates of k are in the reciprocal axes of the conventional cell.", "The remaining notes are on the crystal's structure and ground state.", "The gap in r²SCAN+rVV10 is typically 20 to 30% too narrow, by our tests.", "With spin–orbit coupling a gap in r²SCAN+rVV10 is usually too narrow, so it needn't be nearer the real one than the gap without."], "structure": {"cell": {"a": 6.237, "c": 20.492}, "sites": [["Rb", "6c", 0, 0, 0.4149], ["K", "3a", 0, 0, 0], ["Au", "9d", 0.5, 0, 0.5], ["As", "6c", 0, 0, 0.2516]], "relaxed_in": "r²SCAN+rVV10", "starting_structure": "a calculated one, made by putting other elements into a structure from the Materials Project or the Crystallography Open Database and relaxing it with the learned potential PET-OMat"}, "values": {"r²SCAN_gap_without_the_coupling_eV": 1.4, "r²SCAN_gap_with_the_coupling_eV": 1.26, "valence_top_at": "zone-boundary point k = (0, 0, 1.5)", "conduction_bottom_at": "zone-boundary point k = (0, 0, 1.5)", "valence_spin_splitting_meV": 0, "valence_spin_splitting_coefficient_α_eV_Å": 0, "conduction_spin_splitting_meV": 0, "conduction_spin_splitting_coefficient_α_eV_Å": 0}, "ground_state": {"method": "r²SCAN+rVV10", "program": "dft", "energy_above_hull_meV_per_atom": 27, "magnetic_order": "none"}, "notes_on_the_results": {"notes": ["Without the coupling, neither edge is a threefold level that lies clear of the other bands, so no split-off energy is given."]}, "run_times": {"this_property": ["r²SCAN single point, 2 runs (8 atoms): 12 s (50 k-points) and 24 s (196 k-points) on 4 vCPUs (Intel Xeon).", "r²SCAN single point with band energies, 2 runs (8 atoms, 50 k-points): 21 s (bands at 24 k-points) and 32 s (bands at 49 k-points) on 4 vCPUs (Intel Xeon).", "r²SCAN+SOC single point with band energies (8 atoms, 50 k-points, with a search for the band edges over many further k-points): 4 s on 16 vCPUs (AMD EPYC).", "Together these used 7.0 vCPU-minutes."]}}